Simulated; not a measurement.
{"formula": "Cs3Bi2Br9", "space_group": "P-3m1", "property": "the band gap in LAK, TASK, mTASK or HLE17, semilocal stand-ins for a hybrid", "method": {"name": "a meta-GGA made for gaps, starting from the crystal as relaxed in r²SCAN+rVV10", "program": "VASP 6.6.1", "settings": {"functional": "mTASK"}, "run_in": "mTASK", "in_general": "Each meta-GGA is self-consistent on the ground state's structure and magnetic order, without spin–orbit coupling. Against measured gaps, our mean signed errors for s–p semiconductors and for insulators over 4.5 eV were: TASK +0.1 and −0.5 eV, mTASK +0.4 and +0.5, LAK −0.2 and −2.4, HLE17 −0.3 and −1.7, and r²SCAN −0.6 and −2.5. All were low for oxides with empty d shells, and TASK averaged −0.7 in oxides and fluorides. VASP gives the levels, and our own scripts find the band edges. Any check in GPAW calls Libxc through a wrapper of our own for LAK and HLE17, and makes some of its PAW files afresh.", "caveats": ["With Tl, Pb or Bi, mTASK's gaps lay 1.0 eV over the measured ones on average in our six tests, partly for want of spin–orbit coupling."]}, "notes": ["With Tl, Pb or Bi, mTASK's gaps lay 1.0 eV over the measured ones on average in our six tests, partly for want of spin–orbit coupling."], "values": {"band_gap_in_mTASK_in_eV": 3.64, "excess_of_the_least_direct_gap_over_the_band_gap_in_mTASK_in_eV": 0}, "structure": {"cell": {"a": 7.896, "c": 9.798}, "sites": [["Cs", "1a", 0, 0, 0], ["Cs", "2d", "1/3", "2/3", 0.336], ["Bi", "2d", "1/3", "2/3", 0.8068], ["Br", "3e", 0.5, 0, 0], ["Br", "6i", 0.1638, 0.8362, 0.6593]], "relaxed_in": "r²SCAN+rVV10", "starting_structure": "a measured one from the Crystallography Open Database"}, "notes_on_the_results": {"notes": ["Band gap in mTASK, by VASP, on the structure that r²SCAN+rVV10 gave: 3.64 eV, direct, at Γ.", "Band gap in r²SCAN+rVV10 itself, by our DFT code in the ground state: 2.76 eV, indirect, from a point near k = (0.11, 0.11, 0) to Γ. Here k is in the reciprocal axes of the conventional cell."]}, "run_times": {"this_calculation": ["VASP, mTASK ground state and band-edge search (14 atoms, 18 k-points): 4.7 min on 16 vCPUs (Intel Xeon)."]}}